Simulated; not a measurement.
{"formula": "PrOBr", "space_group": "P4/nmm", "property": "point defect", "of": {"defect": "Br vacancy"}, "method": {"name": "DD-RSH-CAM supercell at one k-point, with the atoms held where r²SCAN+rVV10 left them after a search in PBEsol, and corrected for its size", "program": "VASP 6.6.1, with our DFT code for the band gap and the permittivities, and pydefect 0.10.1 for the correction", "known_error": "Seven anion vacancies' levels were 0.2 eV from measured ones on average."}, "notes": ["Charges from +1 to −1 were calculated, in a supercell of 48 atoms whose images lie 11.0 Å apart. There, at one mean-value k-point, away from Γ, VASP relaxed five defect structures with PBEsol, and then, with r²SCAN+rVV10, the best at each charge that the defect held. A relaxation stops, often at its first step in the second functional, once it is predicted to gain under 4 meV more in the first or 8 meV in the second, and that gain is counted. One that runs out of steps may have up to 50 meV left. The size correction (after Kumagai and Oba) uses a static permittivity of 10.6 to 13.8 by axis.", "In our tests on nine oxides of Zn, Cd or main-group metals, DD-RSH-CAM's gap was always wider than the measured one, by 0.7 eV on average. So this gap may be too wide, and levels may lie nearer one edge or both than is given.", "The remaining notes are on the crystal's structure and ground state.", "Pr is calculated as trivalent, with its 4f electrons held in the core, so their moment and levels are left out. Its PAW file is pslibrary's, regenerated with an added f projector that was set by agreement with VASP.", "Pr's filled 4f level can really lie above the anions' bands, and narrow the gap greatly.", "The gap in r²SCAN+rVV10 is usually too narrow, unless a real 4f level lies inside it."], "values": {"host_band_gap_eV": 6.42, "stable_charges": [1, 0, -1], "transition_levels": [{"charges": "+1/0", "above_valence_band_eV": 4.93, "below_conduction_band_eV": 1.49}, {"charges": "0/-1", "above_valence_band_eV": 5.45, "below_conduction_band_eV": 0.97}]}, "structure": {"origin_choice": 2, "cell": {"a": 4.107, "c": 7.364}, "sites": [["Pr", "2c", 0.25, 0.25, 0.1613], ["O", "2a", 0.75, 0.25, 0], ["Br", "2c", 0.25, 0.25, 0.636]], "relaxed_in": "r²SCAN+rVV10", "starting_structure": "a measured one from the Crystallography Open Database"}, "ground_state": {"method": "r²SCAN+rVV10", "program": "our DFT code", "energy_above_hull_meV_per_atom": 0, "magnetic_order_without_4f_moments": "none"}, "notes_on_the_results": {"notes": ["VASP then ran DD-RSH-CAM on three of the defect's structures and on the perfect cell, with the atoms held. Those are the states that were stable in r²SCAN or might become so, and the hybrid hasn't tested any other charge. The valence-band top is the perfect cell's highest level, moved by r²SCAN's step from its k-point to the true top, and the gap of 6.4 eV is DD-RSH-CAM's by our DFT code. The 4f electrons of Pr are held in the core, so any band edge, level or trapping that they would bring is left out. DD-RSH-CAM's share of exact exchange falls from 100% at short range to 22% at long range, which is the inverse of the crystal's electronic permittivity, and is half way between at 0.4 Å.", "As the Fermi level rises through the gap, the defect's charge goes from +1 to 0, then −1. (+1/0) lies 4.93 eV above the valence-band top and 1.49 eV below the conduction-band bottom. (0/−1) lies 5.45 eV above the valence-band top and 0.97 eV below the conduction-band bottom.", "Counting from the valence-band top, the study from r²SCAN+rVV10's energies, in HSE06's gap of 5.5 eV, has (+1/0) at 4.10 eV; (0/−1) at 4.85 eV. That puts (+1/0) 1.43 eV and (0/−1) 0.68 eV below HSE06's conduction-band bottom.", "At a charge of +1, its 6 nearest Pr (at first 3.27 to 3.87 Å away) move about 0.05 Å outwards, its 4 nearest O (at first 3.38 Å away) move about 0.1 Å inwards, and its 4 nearest Br (at first 3.53 Å away) move about 0.2 Å inwards. At a charge of 0, with one unpaired electron and 62% of the atoms' spin on four Pr, its 6 nearest Pr (at first 3.27 to 3.87 Å away) move by under 0.05 Å on average, its 4 nearest O (at first 3.38 Å away) move by under 0.05 Å on average, and its 4 nearest Br (at first 3.53 Å away) move about 0.1 Å inwards. At a charge of −1, its 6 nearest Pr (at first 3.27 to 3.87 Å away) move about 0.1 Å inwards, its 4 nearest O (at first 3.38 Å away) move about 0.05 Å outwards, and its 4 nearest Br (at first 3.53 Å away) move about 0.05 Å inwards."]}, "run_times": {"this_property": ["Our DFT code, r²SCAN DFPT permittivity and Born charges with their ground state (6 atoms, 64 k-points, 64-point k-mesh for the field's response in a reduced basis, 288-point k-mesh for the sum of the electric susceptibility): 59 s on 4 vCPUs (AMD EPYC).", "Our DFT code, RPA@r²SCAN dielectric matrix at one q-point with its ground state (6 atoms, 4 k-points, 1,115 empty bands, 150 eV screening cutoff): 13 s on 16 vCPUs (AMD EPYC).", "Our DFT code, DD-RSH-CAM single point (6 atoms, 75 k-points): 15 s on 16 vCPUs (AMD EPYC).", "Our DFT code, DD-RSH-CAM's screened stand-in single point with band energies (6 atoms, 75 k-points, bands at 3 k-points): 38 s on 16 vCPUs (AMD EPYC).", "Our DFT code, r²SCAN single point, 2 runs (6 atoms): 6 s (64 k-points) and 9 s (294 k-points) on 4 vCPUs (AMD EPYC).", "Our DFT code, r²SCAN single point with band energies, 3 runs (6 atoms): from 5 s (144 k-points, bands at 4 k-points) to 8 s (64 k-points, bands at 66 k-points) on 4 vCPUs (AMD EPYC), summing to 20 s.", "Our DFT code, HSE06 single point with band energies (6 atoms, 75 k-points, bands at 3 k-points): 34 s on 16 vCPUs (AMD EPYC).", "Our DFT code, r²SCAN DFPT Γ-point phonons, permittivity and Born charges with their ground state (6 atoms, 64 k-points, 64-point k-mesh for the field's response in a reduced basis, 288-point k-mesh for the sum of the electric susceptibility): 91 s on 4 vCPUs (AMD EPYC).", "pydefect, finite-size charge corrections, 7 runs: 2 to 3 s each on 4 vCPUs (AMD EPYC), summing to 16 s.", "Its runs, timed or not, include those on the perfect crystal, and the semilocal search for the defect's structures."]}}